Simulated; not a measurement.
{"formula": "Ta4Co2N", "space_group": "Fd-3m", "property": "phonon-limited electrical resistivity", "method": {"name": "An attempt at harmonic phonons and their coupling to each spin's electrons by linear response in PBEsol, without spin–orbit coupling, and then at the Boltzmann equation with the spins held as they came out, whose result our own script scales to the converged plasma energies", "program": "dft"}, "notes": ["Magnons and disorder of the spins are left out. They add to the resistivity and mix the two spins' currents, the more so the nearer the ordering temperature is, which isn't calculated here. Spin–orbit coupling, which mixes the spins, is left out too, and may matter with Ta.", "These numbers are for spins that are held in order, which can itself make directions differ. If the real crystal orders only below 300 K, or not at all, then at 300 K its current isn't polarised, and any disordered moments may scatter more than the phonons do.", "It's in PBEsol since we don't run r²SCAN's linear response on magnets.", "The remaining notes are on the crystal's structure and ground state.", "r²SCAN can give a metal moments that are too large, or that the real one lacks, and can choose the wrong order."], "caution": "Some of these results are doubtful; see the notes after them.", "values": {"resistivity_300K_microohm_cm": null}, "structure": {"origin_choice": 2, "cell": {"a": 11.552}, "sites": [["Ta", "16c", 0, 0, 0], ["Ta", "48f", 0.4376, 0.125, 0.125], ["Co", "32e", 0.208, 0.208, 0.208], ["N", "16d", 0.5, 0.5, 0.5]], "relaxed_in": "r²SCAN", "starting_structure": "a calculated one from the Materials Project"}, "ground_state": {"method": "r²SCAN", "program": "dft", "energy_above_hull_meV_per_atom": 0, "magnetic_order": "ferromagnetic"}, "notes_on_the_results": {"notes": ["No value is given. PBEsol loses or turns 43% of its moments, so the response would be of another state than the ground state's. Either state may be the real one.", "Its Fermi surface has features that are too fine for the mesh. There were 2 runs, in which the phonons' mesh, the k-points and the Fermi surface's mesh stood for supercells of the following widths. At 11, 34 and 92 Å, the Fermi surface wasn't well resolved. At 11, 34 and 138 Å, the same happened. No larger mesh was tried, by our limits on a calculation's memory and time. Its Fermi surface has features that are too fine for the mesh. The run's numbers follow all the same. They may be far off.", "The DFT code relaxed the crystal again in PBEsol, starting from the ground state's magnetic order, where its volume is 2.0% smaller. The moments within its atoms' spheres are 41% below the ground state's, and its net moment is 2.07 μB per formula unit, against the ground state's 2.98. Linear response gave its harmonic phonons and their coupling to each spin's electrons, on a mesh that stands for a supercell 11 Å wide.", "With the spins held as they came out, the Boltzmann equation gives a perfect crystal 331 μΩ cm from phonons at 300 K. The mean free path, weighted by the current, is 1.11 nm. That is so short that a real crystal's resistivity would begin to saturate.", "Carriers, in PBEsol: those of the majority spin have a plasma energy of 1.22 eV and 0.41 states per eV per atom, with λ = 0.82 and λ_tr = 0.83. Those of the minority have a plasma energy of 1.07 eV and 0.47 states per eV per atom, with λ = 1.34 and λ_tr = 1.33. λ_tr counts each collision by how much it turns the current.", "By Ziman's formula, each spin's conductivity goes as its plasma energy squared over λ_tr. If only phonons scatter, and no collision flips a spin, the current's spin polarisation is then +36%.", "By Drude's formula, the resistivity is scaled from the plasma energies on the Fermi surface's mesh to the converged ones. On half as many points along each axis of that mesh, it differs by 3%. For a spin that carries much of the current, the density of states on the mesh for the Fermi surface is 19% above the converged one, so λ is probably about as much too high. These numbers are from the run at 11, 34 and 138 Å. At q = (0.5, 0.5, 0.5) in the reciprocal axes of the cell that is given, where a distortion would double the primitive cell, the phonons are merely interpolated, so an instability there could be missed."], "on_the_method": {"known_error": "It leaves out magnons and disorder of the spins, and in our tests it gave 0.24 to 0.79 times the measured resistivities of seven magnets that are ordered at 300 K, and Fe's current a polarisation of 21%, against 77% measured in a film (arXiv:2412.20531). Those runs had passed the checks that this one failed."}}, "run_times": {"this_property": ["PBEsol single point (28 atoms, 3×3×3 k-mesh, spin-polarised): 18 s on 4 vCPUs (Intel Xeon).", "PBEsol single point (28 atoms, 6×6×6 k-mesh, spin-polarised): 15 s on 16 vCPUs (AMD EPYC).", "PBEsol relaxation (28 atoms, 5×5×5 k-mesh, spin-polarised, 5 steps): 16 s on 16 vCPUs (AMD EPYC).", "PBEsol DFPT electron–phonon coupling with its ground state and Boltzmann resistivity, 2 runs (28 atoms, 108 k-points, 4-point q-mesh, spin-polarised): 6.4 h (2,048-point fine k- and q-mesh) and 13 h (6,912-point fine k- and q-mesh) on 60 vCPUs (Intel Xeon).", "Together these used 1138 vCPU-hours."]}}